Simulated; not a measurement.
{"subject": "Diffusion of one Au adatom on graphene under 3% of biaxial tension", "series": ["Adatoms on graphene under 3% of biaxial tension, in which the adatom changes", "Au adatoms on graphene, under strain, in which the biaxial strain changes"], "substrate": "The cell has C₅₀ and one adatom, in 12.64 × 12.64 Å at 60°, and is 15.5 Å high. The sheet is free-standing, with no atom held, and its unstrained r²SCAN+rVV10 lattice constant is 2.455 Å. The clean slab was relaxed in each semilocal method, also from one random shake, which found nothing lower by over 0.02 eV.", "method": {"r²SCAN+rVV10": "Plane-wave PAW in the DFT code, with a cutoff of 450 eV (the middle of a smooth one), 4 × 4 k-points centred on Γ, Gaussian smearing of 0.05 eV extrapolated to zero, and a dipole correction. Spin is collinear, with a free moment. Each site and saddle is converged to 0.03 eV/Å on DFT's own forces, and each saddle's DFT curvature along its path is negative or nearly zero, unless a doubt says otherwise. Forces had an SCF tolerance of 1e-6 eV an atom, which is looser than the default. Each energy had the default, and the program's search for lower electronic states.", "rev-vdW-DF2": "Converged in the same way at its own lattice constant (+0.4%), with a cutoff of 420 eV. Its points began at r²SCAN+rVV10's, and it had no search of its own for other sites or paths.", "PBEsol": "Converged in the same way at its own lattice constant (+0.2%), with a cutoff of 420 eV. Its points began at r²SCAN+rVV10's, and it had no search of its own for other sites or paths.", "search": "The learned potential PET-MAD-S v1.6.0, corrected to this case's 10 r²SCAN+rVV10 points, proposed the structures. From 4 unlike places it found 1 site and traced 1 path between sites. Exchange with the surface's atoms isn't covered. Every energy here is DFT's, but which sites a saddle joins, and the stability of each point in other directions, rest on that corrected potential.", "left_out": "The energies have no zero-point or thermal part, and no spin–orbit coupling. The cell is neutral, and the surface has no defects but those named."}, "known_errors": ["Against 87 measured barriers on flat faces, mostly of metals, r²SCAN+rVV10's median error is 26% (0.08 eV), more often too high than too low, which misses our mark of 20%. Between cases that share an adatom or a substrate and differ by over 0.1 eV, it has the right order in 169 of 186 pairs, with a mean error of 47% of the mean difference. The measurements have errors too, and those of different laboratories sometimes differ severalfold. Only 9 of them aren't on metals (Ge(001), Si(001), TiO2(110), graphene), and there the median error is 31% (0.09 eV), or 26% in PBEsol.", "Against 26 measured adsorption energies of metal atoms, nearly all on metals, r²SCAN+rVV10's median error is 26% (0.53 eV; always guessing the measured median gives 15%), and it binds too strongly in 21. That misses our mark of 10%.", "A harder search from other starts, begun on another potential, was made for 10 random cases of this sort. It changed 1 of 8 barriers by over 0.03 eV (+0.03 eV), and 1 more had a value in only one of the searches. Rearranged structures are only met by chance, and it met one over 0.1 eV below the usual search's lowest in none of those cases. In one its lowest site was 0.4 eV (15%) higher.", "In 5 random cases on sheets, a wider cell changed barriers by a mean of 0.01 eV (2% of their mean size) and at most 0.02 eV, and adsorption energies by a mean of 0.03 eV (1% of their mean size) and at most 0.08 eV. In 1 case the larger cell gave no barrier."], "meanings": "An adsorption energy is from the clean slab and the free atom, and is negative where the atom binds. A barrier for hopping is the highest saddle on the lowest route that was found from the adatom's lowest site to a copy of it, less that site's energy. A structure counts as rearranged, and not as a site, if an atom of the slab has left its place, or if the adatom lies over 2 Å below where it would touch the slab from above (by covalent radii).", "energies_eV": {"barrier for hopping, in the easiest direction": {"r²SCAN+rVV10": 0.033, "rev-vdW-DF2": 0.039, "PBEsol": 0.036}, "adsorption energy": {"r²SCAN+rVV10": -0.564, "rev-vdW-DF2": -0.436, "PBEsol": -0.491}}, "agreement_between_methods": ["The barrier for hopping spans 0.006 eV among these 3 methods, or 17% of their mean size.", "The adsorption energy spans 0.128 eV among these 3 methods, or 26% of their mean size.", "They agree on the sign of each energy that more than one of them gives."], "rates_per_second": {"about": "At 25, 100, 250 and 400 °C, for crossing one copy of that saddle from the site that its barrier counts from, by transition-state theory with no tunnelling or recrossing. Every method takes r²SCAN+rVV10's prefactors, which treat the adatom alone, on a held slab, as a quantum harmonic oscillator. The prefactors haven't been checked against measurements, and an error of 0.1 eV in a barrier changes a rate 49-fold at 25 °C and 5.6-fold at 400 °C.", "hopping, in the easiest direction": {"prefactor": "6.2e11, 6.2e11, 6.2e11, 6.2e11 (from vibrations of 0.7, 0.7 and 2.2 THz at the site, and 0.9 and 1.9 THz across the saddle)", "note": "The barrier is under 3 kT from 25 °C in r²SCAN+rVV10, rev-vdW-DF2 and PBEsol. The motion is then no longer by separate hops, and the rate is only a scale.", "r²SCAN+rVV10": "1.7e11, 2.2e11, 3.0e11, 3.5e11", "rev-vdW-DF2": "1.4e11, 1.8e11, 2.6e11, 3.1e11", "PBEsol": "1.5e11, 2.0e11, 2.8e11, 3.3e11", "fastest_over_slowest": "1.3, 1.2, 1.1, 1.1"}}, "routes_in_r²SCAN+rVV10": {"barrier for hopping, in the easiest direction": "Routes of this height span the whole plane. On the corrected potential one of them has 2 moves, of 1.5 and 1.4 Å, and advances by (1.3, 2.2) Å."}, "sites_and_saddles_in_r²SCAN+rVV10": {"lowest site": {"place": "the site above C", "nearest_neighbours_A": "1 C at 2.29", "height_over_the_clean_slab's_outermost_atom_A": 2.4, "most_displaced_atom_of_the_slab": "C, by 0.11 Å", "adatom's_Bader_charge_e": -0.06, "adatom's_Hirshfeld_moment_muB": 0.76, "cell's_moment_muB": 1.0, "change_in_the_work_function_eV": 0.34, "atoms_around_the_adatom_A": "Au 0.00 0.00 0.00; C 0.00 0.00 -2.29; C -1.28 0.74 -2.38; C 1.28 0.74 -2.38; C 0.00 -1.48 -2.38; C -1.27 2.19 -2.40; C -2.53 0.00 -2.40; C 1.27 2.19 -2.40; C -1.27 -2.20 -2.40; C 1.27 -2.20 -2.40; C 2.54 0.00 -2.40; C -2.53 -1.46 -2.40; C 0.00 2.92 -2.40; C 2.53 -1.46 -2.40"}, "saddle of the hop": {"energy_over_the_lowest_site_eV": 0.033, "place": "a bond's middle", "nearest_neighbours_A": "1 C at 2.44, 1 C at 2.45", "height_over_the_clean_slab's_outermost_atom_A": 2.39, "most_displaced_atom_of_the_slab": "C, by 0.07 Å", "adatom's_Bader_charge_e": -0.06, "adatom's_Hirshfeld_moment_muB": 0.8, "cell's_moment_muB": 1.0, "change_in_the_work_function_eV": 0.38, "adatom's_rough_share_of_the_motion_along_the_path": 0.95, "atoms_around_the_adatom_A": "Au 0.00 0.00 0.00; C -0.63 0.37 -2.33; C 0.65 -0.37 -2.33; C -1.90 -0.37 -2.38; C -0.63 1.84 -2.38; C 0.64 -1.84 -2.38; C 1.92 0.37 -2.38; C -1.89 -1.83 -2.40; C -0.62 -2.56 -2.40; C 0.64 2.56 -2.40; C 1.91 1.83 -2.40; C -3.16 0.36 -2.39; C -1.89 2.56 -2.39; C 1.91 -2.56 -2.39; C 3.17 -0.37 -2.39"}}, "clean_surface": {"work_function_eV": {"r²SCAN+rVV10": 4.52, "rev-vdW-DF2": 4.64, "PBEsol": 4.55}}, "free_atom": {"moment_muB": {"r²SCAN+rVV10": 1.0, "rev-vdW-DF2": 1.0, "PBEsol": 1.0}}, "run_times": ["r²SCAN+rVV10 scan of a sheet's lattice constant in the DFT code (2 atoms): 6 s on 8 vCPUs (AMD EPYC).", "r²SCAN+rVV10 relaxation of a clean slab (50 atoms): 73 s on 16 vCPUs (AMD EPYC).", "search for sites and paths on the learned potential PET-MAD-S v1.6.0 (51 atoms): 40 s on 8 vCPUs (Intel Xeon).", "r²SCAN+rVV10 single points that steer the search in the DFT code, 3 runs (51 atoms): 12 to 20 s each on one H100.", "search for sites and paths on the learned potential PET-MAD-S v1.6.0, corrected to the DFT points so far, 3 runs (51 atoms): 52 to 102 s each on 8 vCPUs (Intel Xeon).", "r²SCAN+rVV10 points that settle a minimum, and its search for lower states, in the DFT code (51 atoms): 40 s on one H100.", "r²SCAN+rVV10 points that settle a saddle, and its search for lower states, in the DFT code (51 atoms): 60 s on one H100.", "r²SCAN+rVV10 single point of a clean slab, with the search for lower states, in the DFT code (50 atoms): 73 s on 16 vCPUs (AMD EPYC).", "r²SCAN+rVV10 states of a free atom in the DFT code (1 atoms): 21 s on 8 vCPUs (AMD EPYC).", "r²SCAN+rVV10 single points for the adatom's vibrations in the DFT code, 2 runs (51 atoms): 25 to 48 s each on one H100.", "rev-vdW-DF2 scan of a sheet's lattice constant in the DFT code (2 atoms): 8 s on 8 vCPUs (AMD EPYC).", "rev-vdW-DF2 relaxation of a clean slab, 2 runs (50 atoms): 15 to 182 s each on 16 vCPUs (AMD EPYC).", "rev-vdW-DF2 single point of a clean slab, with the search for lower states, in the DFT code (50 atoms): 50 s on 16 vCPUs (AMD EPYC).", "rev-vdW-DF2 states of a free atom in the DFT code (1 atoms): 17 s on 8 vCPUs (AMD EPYC).", "rev-vdW-DF2 points that settle a minimum, and its search for lower states, in the DFT code (51 atoms): 34 s on one H100.", "rev-vdW-DF2 points that settle a saddle, and its search for lower states, in the DFT code (51 atoms): 51 s on one H100.", "PBEsol scan of a sheet's lattice constant in the DFT code (2 atoms): 5 s on 8 vCPUs (AMD EPYC).", "PBEsol relaxation of a clean slab, 2 runs (50 atoms): 15 to 53 s each on 16 vCPUs (AMD EPYC, Intel Xeon).", "PBEsol single point of a clean slab, with the search for lower states, in the DFT code (50 atoms): 50 s on 16 vCPUs (Intel Xeon).", "PBEsol states of a free atom in the DFT code (1 atoms): 10 s on 8 vCPUs (AMD EPYC).", "PBEsol points that settle a minimum, and its search for lower states, in the DFT code (51 atoms): 26 s on one H100.", "PBEsol points that settle a saddle, and its search for lower states, in the DFT code (51 atoms): 40 s on one H100."]}